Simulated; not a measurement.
{"formula": "Sc2MgRh4Ga", "space_group": "R-3m", "property": "electric field gradients and quadrupole couplings", "method": {"name": "r²SCAN", "program": "dft", "known_error": "In our tests on 74 crystals, 83 quadrupole couplings of various elements lay typically 10% from the measured ones, and within 25% four times in five, though small ones can be far off."}, "notes": ["The gradients are for atoms at rest. Vzz is the tensor's principal value of largest size. A coupling is the size of eQVzz/h, for the isotope's tabulated quadrupole moment Q (Stone, IAEA, INDC(NDS)-0833, 2021). A site's number counts its element's sites in the structure's order."], "caution": "Some of these results are doubtful; see the notes after them.", "values": {"sites": {"Sc": {"Vzz_1e21_V_per_m2": 0.08, "asymmetry": 0.0, "isotope": "45Sc", "quadrupole_coupling_size_MHz": 0.411, "highest_NQR_line_MHz": 0.088}, "Mg": {"Vzz_1e21_V_per_m2": 0.14, "asymmetry": 0.0, "isotope": "25Mg", "quadrupole_coupling_size_MHz": 0.65, "highest_NQR_line_MHz": 0.195}, "Rh1": {"Vzz_1e21_V_per_m2": 1.21, "asymmetry": 0.0}, "Rh2": {"Vzz_1e21_V_per_m2": -1.21, "asymmetry": 0.0}, "Ga": {"Vzz_1e21_V_per_m2": -0.94, "asymmetry": 0.0, "Vzz_axis": "along c (towards a neighbouring Rh)", "isotope": "69Ga", "quadrupole_coupling_size_MHz": 3.88, "highest_NQR_line_MHz": 1.94}}}, "structure": {"cell": {"a": 4.414, "c": 21.613}, "sites": [["Sc", "6c", 0, 0, 0.2491], ["Mg", "3a", 0, 0, 0], ["Rh", "6c", 0, 0, 0.1268], ["Rh", "6c", 0, 0, 0.3772], ["Ga", "3b", 0, 0, 0.5]], "relaxed_in": "r²SCAN", "starting_structure": "a calculated one from the Alexandria database"}, "ground_state": {"method": "r²SCAN", "program": "dft", "energy_above_hull_meV_per_atom": 1, "magnetic_order": "none"}, "notes_on_the_results": {"notes": ["By Löwdin's projections, Ga's p orbital along the axis of Vzz holds 0.83 electrons, and the two across it 0.80 each on average. These counts move charge from anions to cations, so they compare only between sites with like neighbours, and to about 0.03 electron. In our tests an imbalance of under 0.2 electron followed the gradient poorly.", "At Sc, Mg, Rh1 and Rh2, a coarser mesh of k-points may change the gradient by up to a quarter, or by 0.04 × 10²¹ V/m² where it is small."]}, "run_times": {"this_property": ["r²SCAN single point with electric field gradients, 2 runs (8 atoms): 11 s (1,728 k-points) and 17 s (4,000 k-points) on 16 vCPUs (AMD EPYC).", "r²SCAN single point (8 atoms, 864 k-points): 23 s on 4 vCPUs (AMD EPYC).", "Together these used 9.0 vCPU-minutes."]}}